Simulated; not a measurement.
{"formula": "La4In3Ge", "space_group": "Pmm2", "property": "plasma frequency and Fermi velocity", "method": {"name": "r²SCAN", "program": "The DFT code and BoltzTraP2 26.3.1", "known_error": "In our tests on 28 metals, its plasma frequencies missed the measured ones by 13% in the median and were mostly too high, most of all in the magnets Fe and FeSn, at 1.7 and 2.6 times the measured."}, "notes": ["BoltzTraP2 interpolated the bands from 550 irreducible k-points. The sums over the Fermi surface are at 300 K, without spin–orbit coupling. The plasma frequency is Drude's, unscreened. All electrons are taken to have one mean free path λ, which isn't calculated. Correlations that make electrons heavier are left out.", "These are the figures of the magnetic order that is given, and can change much with that order.", "The remaining notes are on the crystal's structure and ground state.", "r²SCAN can give a metal moments that are too large, or that the real one lacks, and can choose the wrong order."], "caution": "The crystal's structure or ground state is in some doubt; see the notes after the results.", "values": {"plasma_frequency_eV": 1.9, "rms_fermi_velocity_1e5_m_per_s": 3.01, "resistivity_times_mean_free_path_1e-16_ohm_m2": 44.5, "lowest_plasma_frequency_eV": 0.49, "highest_plasma_frequency_eV": 2.89, "resistivity_times_mean_free_path_along_best_axis_1e-16_ohm_m2": 19.4, "resistivity_times_mean_free_path_along_worst_axis_1e-16_ohm_m2": 478}, "structure": {"cell": {"a": 4.446, "b": 4.763, "c": 11.942}, "sites": [["La", "1a", 0, 0, 0], ["La", "1b", 0, 0.5, 0.4981], ["La", "1c", 0.5, 0, 0.2693], ["La", "1d", 0.5, 0.5, 0.7878], ["In", "1a", 0, 0, 0.7161], ["In", "1b", 0, 0.5, 0.2087], ["In", "1c", 0.5, 0, 0.5593], ["Ge", "1d", 0.5, 0.5, 0.0604]], "relaxed_in": "r²SCAN", "starting_structure": "a calculated one from the Alexandria database"}, "ground_state": {"method": "r²SCAN", "program": "dft", "energy_above_hull_meV_per_atom": 42, "magnetic_order": "antiferromagnetic", "kind_of_order_is_decided_in_this_method": false}, "notes_on_the_results": {"notes": ["The plasma frequency is 2.89 eV along a, 1.51 along b and 0.49 along c, with a root mean square of 1.90. On their own k-mesh, these sums have 0.48 states per eV and atom at the Fermi level.", "The resistivity times λ is 19.4 × 10⁻¹⁶ Ω m² along a, 72.7 along b and 478 along c, with a harmonic mean of 44.5.", "The remaining notes are on the crystal's structure and ground state.", "The magnetic order is undecided, since the lowest states are too close to rank with confidence."]}, "run_times": {"this_property": ["r²SCAN single point with band energies, 7 runs (16 atoms, 216 k-points, spin-polarised): from 92 s (bands at 45 k-points) to 6.3 min (bands at 320 k-points) on 16 vCPUs (AMD EPYC), summing to 28 min.", "BoltzTraP2, band interpolation and Boltzmann transport, 4 runs (16 atoms, 28 bands): from 5 s (45 irreducible k-points) to 9 s (550 irreducible k-points) on 4 vCPUs (AMD EPYC), summing to 26 s.", "Together these used 7.5 vCPU-hours."]}}